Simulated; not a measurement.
{"conductor": "Mo (bcc)", "boundary": "Σ17 (530)[001] symmetric tilt boundary", "disorientation_deg": 28.1, "guest": "O", "series": ["The resistance that guests add to the Σ17 (530)[001] symmetric tilt boundary of Mo (bcc)", "The resistance that O adds to conductors' grain boundaries"], "method": "Landauer transmission at zero bias between two semi-infinite perfect crystals, from plane-wave PAW DFT in our DFT code, in r²SCAN, PBEsol and LAK (the meta-GGA of Lebeda, Aschebrock and Kümmel), all on one structure. The junction's potential comes from a slab of 93 atoms, with about 15 Å or more of each crystal, k-points that span 38 Å or more, a Gaussian smearing of 0.1 eV and no search for lower electronic states. Each crystal's potential comes from a bulk run of its own. The plane waves fade out smoothly around 540 eV in r²SCAN, 510 eV in PBEsol and 570 eV in LAK. The conductance per area, G, is averaged over the electrons' energies at 300 K, with the atoms at rest, and is summed over 1,100 inequivalent k-points in r²SCAN, which the program refined. With G₁ and G₂ the perfect crystals' ballistic conductances, the specific resistance is 1/G − (1/G₁ + 1/G₂)/2, a formula that takes the arriving electrons' directions to be randomised. 1 fΩ m² is 10⁻¹⁵ Ω m². Those sizes and methods are of the cell with 3.46 guests per nm². The clean boundary has the same cutoffs, in its own repeat.", "structure_found_by": "The clean boundary is flat, ordered and at 0 K. 2,924 trials on interatomic potentials, ranked by the learned potential PET-MAD, proposed its forms. r²SCAN relaxed the best in a periodic bicrystal, whose boundaries are about 13 Å apart, and this is the lowest that ended soundly, or the simplest that ties with it. It was then set between two perfect crystals at r²SCAN's lattice, which were held at the offset of that bicrystal's grains, and r²SCAN relaxed the 20 Å between them again, in a slab with about 7 Å or more of each. At 1.15 guests per nm², a learned potential proposed the guest's sites, r²SCAN relaxed 29 of them, and the lowest sound one was taken. Each denser cell starts from that site in a smaller repeat, with no new search, so it needn't be the lowest form at its coverage, and whether it would form wasn't calculated. Every cell was relaxed as a bicrystal with guests at one of its two boundaries, whose grains could part and slide, and then between perfect crystals as the clean one was. The guests are an ordered array, and not a random one. The dilute guest had no moment over 0.1 μB, so no cell has spin.", "tests": "On 15 ordered grain boundaries in 11 conductors, 25 Å of each crystal in the slab changed the resistance by at most 0.5%. Relaxing a region about 10 Å thicker around each of those boundaries changed its resistance by at most 2%. As a second code, SIESTA with TBtrans repeated 200 of our smaller ordered boundaries in PBEsol, on the same structures and by the same formula. Of those, 95 had a guest, and 183 were drawn at random. It gave no result on 2 more. Our DFT code's whole resistance differed from SIESTA's by a median 1.3%, and by at most 20%. In seven null tests, in which the guest was the host's own atom in a shaken supercell, the resistance came within 1.5% of the clean boundary's, and our margin for a real change is twice that. Without the refined run, what the guests add in the main method moved by a median 0.2% of the clean boundary's resistance, and by at most 3%, in 51 cells of 19 cases. A null test at copper's coherent twin was then 3.6% off, so without that run the margin is 7% at a boundary that reflects under a tenth.", "lab_check": "We found no usable measurement of what a known amount of an impurity adds to a boundary's resistance. On elemental metals' clean boundaries this method missed its lab check, as in earlier studies, since real polycrystals resisted up to several times as much.", "the_dilute_site": {"about": "In r²SCAN, PBEsol and RPBE, on r²SCAN's structures, scaled to each method's lattice, at a fixed length and at 0 K. A negative energy favours the boundary over the guest's lowest site in the bulk. In 20 tests, twice the area moved such an energy by about 0.04 eV on average (3 to 6% of the mean size), and by 0.2 eV at most. The lab check above isn't of these energies.", "sort": "an added atom", "distance_from_the_boundary's_plane_A": 1.04, "segregation_energy_eV": {"r²SCAN": -2.3, "PBEsol": -2.23, "RPBE": -2.09}}, "by_coverage": [{"guests_per_nm2": 1.15, "guests'_spacing_along_their_rows_and_between_those_A": [9.5, 9.2], "doubts": ["Some of these results are doubtful; see the notes after them."], "results": {"r²SCAN": {"specific_resistance_fOhm_m2": 0.869, "conductance_per_fOhm_m2": 0.5867, "perfect_crystal's_ballistic_conductance_per_fOhm_m2": 1.2, "percent_of_channels_reflected": 51.0, "program's_estimate_of_the_k_sum's_error_in_the_conductance_percent": 0.8}, "PBEsol": {"specific_resistance_fOhm_m2": 0.824, "conductance_per_fOhm_m2": 0.6123, "perfect_crystal's_ballistic_conductance_per_fOhm_m2": 1.24, "percent_of_channels_reflected": 50.5, "program's_estimate_of_the_k_sum's_error_in_the_conductance_percent": 0.8}, "LAK": {"specific_resistance_fOhm_m2": 0.926, "conductance_per_fOhm_m2": 0.558, "perfect_crystal's_ballistic_conductance_per_fOhm_m2": 1.15, "percent_of_channels_reflected": 51.7, "program's_estimate_of_the_k_sum's_error_in_the_conductance_percent": 0.7}}, "clean_boundary's_specific_resistance_fOhm_m2": {"r²SCAN": 0.86, "PBEsol": 0.811, "LAK": 0.937}, "added_resistance_fOhm_m2": {"r²SCAN": 0.009, "PBEsol": 0.013, "LAK": -0.01}, "added_as_percent_of_the_clean": {"r²SCAN": 1, "PBEsol": 2, "LAK": -1}, "agreement": "The change is within our margin of 3% in every method.", "in_r²SCAN": {"guest's_neighbours_within_1.25_times_its_shortest_bonds_A": {"Mo": [2.01, 2.1, 2.12, 2.14, 2.19]}, "widening_over_the_clean_boundary_A": 0.06, "grains'_slide_from_the_start_A": 0.24, "largest_change_in_a_distance_under_3.5_A_from_the_start_A": 0.17, "guest's_Bader_charge_e": -1.24}, "notes_on_the_results": {"doubts": ["In r²SCAN and PBEsol and LAK this cell or the clean one lacks the second, refined self-consistent run, so their difference is less sure."]}}, {"guests_per_nm2": 3.46, "guests'_spacing_along_their_rows_and_between_those_A": [3.2, 9.2], "doubts": ["Some of these results are doubtful; see the notes after them."], "results": {"r²SCAN": {"specific_resistance_fOhm_m2": 1.08, "conductance_per_fOhm_m2": 0.5224, "perfect_crystal's_ballistic_conductance_per_fOhm_m2": 1.2, "percent_of_channels_reflected": 56.4, "program's_estimate_of_the_k_sum's_error_in_the_conductance_percent": 0.8}, "PBEsol": {"specific_resistance_fOhm_m2": 1.03, "conductance_per_fOhm_m2": 0.5434, "perfect_crystal's_ballistic_conductance_per_fOhm_m2": 1.24, "percent_of_channels_reflected": 56.0, "program's_estimate_of_the_k_sum's_error_in_the_conductance_percent": 0.9}, "LAK": {"specific_resistance_fOhm_m2": 1.15, "conductance_per_fOhm_m2": 0.497, "perfect_crystal's_ballistic_conductance_per_fOhm_m2": 1.16, "percent_of_channels_reflected": 57.0, "program's_estimate_of_the_k_sum's_error_in_the_conductance_percent": 0.8}}, "clean_boundary's_specific_resistance_fOhm_m2": {"r²SCAN": 0.86, "PBEsol": 0.811, "LAK": 0.937}, "added_resistance_fOhm_m2": {"r²SCAN": 0.219, "PBEsol": 0.22, "LAK": 0.211}, "added_as_percent_of_the_clean": {"r²SCAN": 26, "PBEsol": 27, "LAK": 23}, "agreement": "All 3 methods with a value have it raise the resistance, by 23% to 27%.", "in_r²SCAN": {"guest's_neighbours_within_1.25_times_its_shortest_bonds_A": {"Mo": [2.07, 2.12, 2.14, 2.17, 2.22]}, "widening_over_the_clean_boundary_A": 0.24, "grains'_slide_from_the_start_A": 0.16, "largest_change_in_a_distance_under_3.5_A_from_the_start_A": 0.79, "guest's_Bader_charge_e": -1.25}, "notes_on_the_results": {"doubts": ["From its start at the searched site the grains slid by 0.2 Å, and neighbours' distances changed by up to 0.8 Å. So the boundary has changed its form, and the added resistance includes that.", "In r²SCAN and PBEsol and LAK this cell or the clean one lacks the second, refined self-consistent run, so their difference is less sure."]}}], "the_boundary": {"about": "In r²SCAN, for the clean boundary in the periodic bicrystal. A bond joins atoms within 3.8 Å. An atom is disturbed if its neighbours lie, as a root mean square, over a tenth of the shortest bond from their places in either grain.", "lattice_constants_A": [3.151, 3.151, 3.151], "energy_J_m2": 2.053, "excess_volume_A3_per_A2": 0.22, "repeat's_area_A2": 28.9, "the_boundary's_plane_is": "a glide plane", "disturbed_atoms_per_nm2": 34.6, "net_bonds_missing_per_nm2": 6.9, "shortest_distances_A": {"bicrystal": {"Mo–Mo": 2.45}, "bulk": {"Mo–Mo": 2.73}}}, "structure_at_3.46_guests_per_nm2": {"guest's_place_among_the_atoms_between_counted_from_0": 16, "repeat_in_the_plane_A": [[3.1508, 0.0, 0.0], [-1.5754, 9.186, 0.0]], "lower_crystal": {"fills_the_heights_below_A": 3.34, "vectors_A": [[3.1508, 0.0, 0.0], [1.5754, 9.186, 0.0], [1.5754, 2.1614, 0.5404]], "atoms_A": [["Mo", 1.956, 3.416, 6.852]]}, "atoms_between_A": [["Mo", -1.192, 8.817, 3.609], ["Mo", 1.957, 1.79, 4.152], ["Mo", 0.379, 3.96, 4.693], ["Mo", 1.955, 6.122, 5.233], ["Mo", 0.383, 8.281, 5.784], ["Mo", 0.379, 1.255, 6.309], ["Mo", 1.948, 3.412, 6.847], ["Mo", 0.379, 5.584, 7.396], ["Mo", -1.185, 7.729, 7.931], ["Mo", 1.975, 0.731, 8.489], ["Mo", 0.346, 2.886, 8.998], ["Mo", 1.937, 5.065, 9.52], ["Mo", 0.397, 7.181, 10.179], ["Mo", 0.444, 0.133, 10.516], ["Mo", 1.821, 2.447, 11.263], ["Mo", 0.285, 4.556, 11.595], ["O", 0.142, 1.355, 12.224], ["Mo", 1.147, 8.544, 12.853], ["Mo", -0.492, 6.493, 13.219], ["Mo", 1.466, 4.221, 13.842], ["Mo", -0.138, 2.059, 14.224], ["Mo", -0.249, 9.091, 14.957], ["Mo", 1.285, 6.917, 15.436], ["Mo", -0.227, 4.774, 15.948], ["Mo", 1.344, 2.602, 16.464], ["Mo", 2.917, 0.466, 17.036], ["Mo", -0.243, 7.47, 17.592], ["Mo", 1.335, 5.306, 18.114], ["Mo", -0.232, 3.158, 18.644], ["Mo", 1.34, 1.003, 19.192], ["Mo", 1.335, 8.018, 19.733], ["Mo", -0.241, 5.855, 20.279], ["Mo", 1.336, 3.692, 20.816], ["Mo", -0.241, 1.536, 21.351], ["Mo", -0.246, 8.562, 21.896], ["Mo", 1.334, 6.396, 22.434], ["Mo", -0.238, 4.235, 22.978]], "upper_crystal": {"fills_the_heights_above_A": 23.248, "vectors_A": [[-3.1508, 0.0, 0.0], [-1.5754, -9.186, 0.0], [-1.5754, -2.1614, 0.5404]], "atoms_A": [["Mo", -0.242, 5.857, 20.276]]}}, "run_times": ["r²SCAN relaxation between two leads, in our DFT code (62 atoms): 21 s on one H200.", "r²SCAN relaxation of a bicrystal and its third vector, in our DFT code, 2 runs (144 to 145 atoms): 156 to 344 s each on 32 vCPUs (AMD EPYC, AMD EPYC 9755).", "r²SCAN relaxation between two leads, in our DFT code, 2 runs (63 to 187 atoms): 348 to 1,197 s each on 32 vCPUs (Intel Xeon).", "r²SCAN transmission in our DFT code, 3 runs (92 to 277 atoms): 132 to 561 s each on one H100.", "PBEsol transmission in our DFT code, 3 runs (92 to 277 atoms): 115 to 373 s each on one H100.", "LAK transmission in our DFT code, 2 runs (93 to 277 atoms): 147 to 552 s each on one H100.", "LAK transmission in our DFT code (92 atoms): 1,602 s on 32 vCPUs (AMD EPYC).", "r²SCAN relaxation of a bicrystal and its third vector, in our DFT code, 2 runs (48 to 49 atoms): 83 to 501 s each on 16 vCPUs (AMD EPYC 9755, Intel Xeon 6975P-C)."]}